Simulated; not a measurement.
{"material": "bilayer Nb₂AgS₄", "family": "van der Waals bilayers", "design": {"layer": "Nb2AgS4"}, "joint": "bilayer Nb₂AgS₄", "method": "Two layers in vacuum, at 0 K, with their atoms and lattice relaxed in r²SCAN+rVV10 (PAW, 500 eV, and 700 eV for the lattice). They are also pressed up to 1.2 Å closer and relaxed again, and the lower minimum is kept. Stiffnesses are those between the layers' centres of mass, with each plane of atoms free to move as a whole, and that for shear is the mean of two directions. The parted layers keep the joint's lattice. Where a crystal has two unlike gaps that alternate, only one is calculated. Band gaps are found on a k-mesh, where any spin–orbit shift is r²SCAN's, and any shift to HSE06 is interpolated from a mesh that may be coarser. Energies and forces have no spin–orbit coupling or dipole correction. No other stacking, magnetic order or charge-density wave is sought.", "check_against_measurements": {"summary": "Against the shear modes of few-layer graphene, hBN and 18 stacks of chalcogenides, measured by Raman scattering or pump and probe, the mean shear stiffness was 38% off in a change between two of them, and it met the check's bar only without Bi₂Te₃ (Zhao et al., 2014), which had been set aside beforehand. It was too low in every case, and by 26 to 62% in the tellurides, among them MnBi₂Te₄ (Bartram et al., 2022), the only magnet or ternary, and one crystal's softer direction was threefold off (Froehlicher et al., 2017). Against breathing modes the normal stiffness was too low in 17 of 20 crystals, and most of its error is from Bi₂Te₃ and MnBi₂Te₄, whose measurements others contradict. The gap was 0.15 Å wider on average than 26 bulk crystals' (Crystallography Open Database), or 0.08 Å without the four whose outermost atoms are pnictogens. The work of separation missed its bar, and at 0.19 J/m² off in a change did no better than predicting none.", "properties": {"shear stiffness": {"bar": "met", "least_change_taken_as_resolved": "40%"}, "normal stiffness": {"bar": "missed, with an error in a change of 76% on all 20 crystals, against a bar of 28%, and 104% for predicting no change", "least_change_taken_as_resolved": "80%"}, "gap between the layers": {"bar": "missed, with an error in a change of 0.33 Å, against a bar of 0.15, and 0.64 for predicting no change", "least_change_taken_as_resolved": "0.35 Å"}}, "failed": {"work of separation": "an error in a change of 0.19 J/m², against a bar of 0.10 and 0.19 for predicting no change"}}, "start": "The layers began as they lie in a library's structure of the crystal, which a learned potential had relaxed. The library doesn't list that structure as measured. Their gap began at 3.22 Å. Once relaxed, they were pressed 1.2 Å closer and relaxed again, which led to the same energy, within 0.002 J/m².", "spins": "The calculation has no spin polarisation.", "k_mesh": [18, 18], "values": {"normal_stiffness_GPa_per_nm": 77.4, "breathing_mode_per_cm": 24.6, "breathing_mode_share_of_rigid_motion": 0.99, "shear_stiffness_GPa_per_nm": 10.5, "shear_modes_per_cm": [9.1, 9.1], "gap_between_outermost_nuclei_angstrom": 3.027, "nearest_atoms": "S–S", "nearest_distance_angstrom": 3.6, "work_of_separation_J_per_m2": 0.4, "rigid_pull_angstrom_and_J_per_m2": [[-0.3635, 0.0919], [-0.1835, 0.0192], [-0.0035, 0.0], [0.1765, 0.0118], [0.3565, 0.0395], [0.5365, 0.0737], [0.7165, 0.1089], [0.8965, 0.1422], [1.0765, 0.1723]], "one_layer_as_it_lies_in_the_joint": {"method": "r²SCAN+rVV10 without spin–orbit coupling", "band_gap_eV": 0}, "bilayer": {"method": "r²SCAN+rVV10 without spin–orbit coupling", "band_gap_eV": 0}}, "structure_before_relaxing": {"lattice_angstrom": [[3.3976, 0.0, 0.0], [-1.6988, 2.9424, 0.0], [0.0, 0.0, 38.88]], "symbols": ["Nb", "S", "S", "Ag", "S", "Nb", "S", "Nb", "S", "S", "Ag", "S", "Nb", "S"], "positions_angstrom": [[0.0, 0.0, 16.324], [1.699, 0.981, 14.745], [1.699, 0.981, 17.831], [0.0, 0.0, 12.913], [0.0, 0.0, 10.507], [1.699, 0.981, 8.95], [0.0, 0.0, 7.443], [0.0, 0.0, 29.93], [1.699, 0.981, 28.351], [1.699, 0.981, 31.437], [0.0, 0.0, 26.519], [0.0, 0.0, 24.113], [1.699, 0.981, 22.556], [0.0, 0.0, 21.049]], "layer": [0, 0, 0, 0, 0, 0, 0, 1, 1, 1, 1, 1, 1, 1]}, "structure": {"lattice_angstrom": [[3.3702, 0.0, 0.0], [-1.6851, 2.9187, 0.0], [0.0, 0.0, 37.8]], "symbols": ["Nb", "S", "S", "Ag", "S", "Nb", "S", "Nb", "S", "S", "Ag", "S", "Nb", "S"], "positions_angstrom": [[0.0, 0.0, 15.88], [1.685, 0.973, 14.308], [1.685, 0.973, 17.389], [0.0, 0.0, 12.478], [0.0, 0.0, 10.078], [1.685, 0.973, 8.524], [0.0, 0.0, 7.02], [0.0, 0.0, 29.276], [1.685, 0.973, 27.704], [1.685, 0.973, 30.784], [0.0, 0.0, 25.874], [0.0, 0.0, 23.474], [1.685, 0.973, 21.921], [0.0, 0.0, 20.415]], "layer": [0, 0, 0, 0, 0, 0, 0, 1, 1, 1, 1, 1, 1, 1]}, "run_times": ["r²SCAN+rVV10 relaxation of the lattice in the DFT code, 2 runs (14 atoms): 86 to 171 s each on 16 vCPUs (AMD EPYC).", "r²SCAN+rVV10 relaxation, 3 runs (7 to 14 atoms): 9 to 15 s each on 16 vCPUs (AMD EPYC).", "r²SCAN+rVV10 single points, 9 runs (14 atoms): 69 to 623 s each on 16 vCPUs (AMD EPYC, Intel Xeon).", "r²SCAN+rVV10 band edges, 2 runs (7 to 14 atoms): 6 to 15 s each on 16 vCPUs (AMD EPYC)."]}